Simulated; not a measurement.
{"formula": "Hf2Pd2AlBi", "space_group": "I-42d", "property": "spin–orbit splittings at the band edges", "method": {"name": "r²SCAN with spin–orbit coupling", "program": "dft", "known_error": "In our tests on 11 semiconductors with no atom heavier than tellurium, r²SCAN's split-off energies were typically 5% under the measured ones (in Carrier and Wei, arXiv:cond-mat/0403409), while its gaps are usually too narrow, and its spin splittings have had only one test against measurement (Sakano et al., arXiv:1205.3005)."}, "notes": ["The bands, and so the gap, were made self-consistent with spin–orbit coupling, with no atom moved.", "Coordinates of k are in the reciprocal axes of the conventional cell.", "The remaining notes are on the crystal's structure and ground state.", "Without spin–orbit coupling, the gap in r²SCAN of a compound of Pb, Bi or Po can be far wider than the real one, as it is in PbTe and Bi₂Te₃."], "structure": {"cell": {"a": 6.312, "c": 12.596}, "sites": [["Hf", "8c", 0, 0, 0.2441], ["Pd", "8d", 0.2341, 0.25, 0.125], ["Al", "4a", 0, 0, 0], ["Bi", "4b", 0, 0, 0.5]], "relaxed_in": "r²SCAN", "starting_structure": "a calculated one from the Open Quantum Materials Database"}, "values": {"r²SCAN_gap_without_the_coupling_eV": 0.47, "r²SCAN_gap_with_the_coupling_eV": 0.46, "valence_top_at": "near k = (0.11, 0, 0.22)", "conduction_bottom_at": "near k = (0.02, 0, 0.02)", "valence_spin_splitting_meV": 42, "valence_spin_splitting_coefficient_α_eV_Å": 0.23, "conduction_spin_splitting_meV": 12, "conduction_spin_splitting_coefficient_α_eV_Å": 0.28}, "ground_state": {"method": "r²SCAN", "program": "dft", "energy_above_hull_meV_per_atom": 16, "magnetic_order": "none"}, "notes_on_the_results": {"notes": ["Without the coupling, the valence edge at Γ has three levels within 13 meV. With it, the second pair of levels there lies 14 meV lower than the first, and the third 14 meV lower. The closest fit to one threefold level has a split-off energy of under 1 meV. That doesn't count as a value, since unrelated levels can fit so small an energy by chance.", "Without the coupling, the conduction edge isn't a threefold level that lies clear of the other bands, so it gets no split-off energy.", "Spins at the valence edge: the band's two branches lie 42 meV apart. The edge lies 0.158 Å⁻¹ from Γ, where time reversal makes them meet, and 7.8 meV higher than the band there. Near Γ they part by 2αk, with a linear coefficient α of 0.23 eV Å across [0 0 1] and next to nothing along it. The spins turn the opposite way to k as k goes round the point, in Dresselhaus's pattern. Their component along any one axis makes up at most 50% of their squared length, with each direction of k weighted by its splitting squared. Rashba's pattern makes up 0% of the spins' squared length, with the same weights.", "Spins at the conduction edge: the band's two branches lie 12 meV apart. The edge lies 0.023 Å⁻¹ from Γ, where time reversal makes them meet, and under 1 meV lower than the band there. Near Γ they part by 2αk, with a linear coefficient α of 0.28 eV Å across [0 0 1] and next to nothing along it. The spins turn the opposite way to k as k goes round the point, in Dresselhaus's pattern. Their component along any one axis makes up at most 50% of their squared length, with each direction of k weighted by its splitting squared. Rashba's pattern makes up 0% of the spins' squared length, with the same weights."]}, "run_times": {"this_property": ["r²SCAN+SOC single point with band energies (12 atoms, 75 k-points, with a search for the band edges over many further k-points): 81 s on 16 vCPUs (AMD EPYC)."]}}